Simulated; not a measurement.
{"formula": "Ag14Mn2Te9", "space_group": "P-1", "property": "magnetic ground state among collinear orders", "method": {"name": "r²SCAN+rVV10", "program": "dft", "known_error": "On insulators without a U in our tests, it told rightly whether a magnet has a net moment or is an antiferromagnet in 124 of 135, missed measured ordered moments by 0.4 μB on average, and gave an order to 9 of 22 that really have none. Its competing phases and elements may have used any of our builds. Put on one zero, their energies agreed within 0.13 meV per atom in nine of ten, but about one magnetic run in fifty ended in another state."}, "notes": ["The moments are spins alone, and a site's is that within a sphere whose radius is about 0.4 of its atom's shortest bond.", "The values with spin–orbit coupling rest on a further run, with no atom moved and the spins started along c. All the others leave it out.", "The ground state's band edges weren't searched for again with spin–orbit coupling, so its gap with that may be too wide. The ground state's two gaps alone don't show whether spin–orbit coupling has inverted the bands."], "caution": "Some of these results are doubtful; see the notes after them.", "values": {"magnetic_order": "antiferromagnetic", "kind_of_order_is_decided_in_this_method": true, "net_moment_μB_per_formula_unit": 0.0, "site_moments_μB": {"Mn": [4.32, -4.32]}, "with_spin_orbit": {"sizes_of_spin_moments_μB": {"Mn": 4.32}}, "without_it_on_the_same_k_points": {"sizes_of_spin_moments_μB": {"Mn": 4.32}}, "list_of_orders": [{"order": "the ground state's order (spins opposed in none of the Mn–Mn pairs at 6.67 Å, all at 6.88 Å and half at 7.41 Å)", "energy_meV_per_magnetic_atom": -8.5}, {"order": "spins opposed in all of the Mn–Mn pairs at 6.67 Å, none at 6.88 Å and all at 7.41 Å", "energy_meV_per_magnetic_atom": -8.4}, {"order": "spins opposed in none of the Mn–Mn pairs at 6.67 Å, none at 6.88 Å and half at 7.41 Å", "energy_meV_per_magnetic_atom": -8.3}, {"order": "spins opposed in all of the Mn–Mn pairs at 6.67 Å, all at 6.88 Å and none at 7.41 Å", "energy_meV_per_magnetic_atom": -7.7}, {"order": "parallel spins", "energy_meV_per_magnetic_atom": 0}]}, "structure": {"cell": {"a": 7.998, "b": 8.036, "c": 11.215, "alpha": 90.22, "beta": 90.36, "gamma": 119.24}, "sites": [["Ag", "2i", -0.0079, 0.3372, 0.4248], ["Ag", "2i", 0.0312, 0.6713, 0.06], ["Ag", "2i", 0.0445, 0.0447, 0.2731], ["Ag", "2i", 0.2433, 0.265, 0.5863], ["Ag", "2i", 0.2837, 0.3346, 0.1073], ["Ag", "2i", 0.3441, 0.0041, 0.9379], ["Ag", "2i", 0.3673, 0.057, 0.4296], ["Mn", "2i", 0.3031, 0.6263, 0.7313], ["Te", "1a", 0, 0, 0], ["Te", "2i", 0.0554, 0.6905, 0.3177], ["Te", "2i", 0.3286, 0.9792, 0.6822], ["Te", "2i", 0.3512, 0.6535, 0.9734], ["Te", "2i", 0.3778, 0.3977, 0.3465]], "relaxed_in": "r²SCAN+rVV10", "starting_structure": "a calculated one from the Alexandria database"}, "ground_state": {"method": "r²SCAN+rVV10", "program": "dft", "energy_above_hull_meV_per_atom": 51}, "notes_on_the_results": {"notes": ["By their coarse meshes of k-points, the list's energies can be several meV off.", "Spins are parallel out to 6.67 Å, and opposed in all of the Mn–Mn pairs at 6.88 Å and in half at 7.41 Å. The spins form alternating (1 −2 0) layers, 4.0 Å apart. With its spins parallel, the net moment is 10.00 μB per formula unit, which counts the spin outside the spheres too.", "This is the lowest state found from 16 collinear starts. The list's distances and energies, per Mn, are from rougher runs with fewer k-points, on the structure relaxed from parallel spins. With the full k-points, and relaxed only where that promised a gain, this state lies 8.4 meV per Mn below parallel spins. Relaxing this order promised next to no gain, so its structure is the one to which the parallel start relaxed. The list leaves out further states, from −7.3 up.", "Calculated moments can open a gap as narrow as this crystal's in one that is really a metal, as r²SCAN's do in TaSe₂, though a real gap may also be wider."]}}